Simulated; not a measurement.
{"formula": "RbCdB3O6", "space_group": "C2/c", "property": "relaxed structure and formation energy", "method": {"name": "r²SCAN", "program": "dft", "known_error": "On oxides and halides in our tests, it missed measured formation enthalpies by 0.07 eV per atom and volumes by 1% on average. Its competing phases and elements may have used any of our builds. Put on one zero, their energies agreed within 0.13 meV per atom in nine of ten, but about one magnetic run in fifty ended in another state."}, "notes": ["A learned potential took the relaxation's first steps, and DFT finished it. No distortion of lower symmetry was looked for, except any that an order of spins or orbitals brings, so the crystal may be unstable against one.", "The hull is built from a list of measured and predicted phases of these elements, in the same method. Most of those were relaxed by a learned potential and then loosely by DFT, which in a few left the potential's cell as it was.", "A label such as B1 counts that element's sites, in the structure's order.", "The formation energy is relative to bcc Rb, hcp Cd, α-rhombohedral B and O₂ molecules.", "Our list of phases has no other structure of this formula, so none was compared.", "The gap in r²SCAN is typically 20 to 30% too narrow, by our tests."], "structure": {"cell": {"a": 7.409, "b": 13.36, "c": 12.627, "beta": 106.34}, "sites": [["Rb", "8f", 0.1884, 0.0059, 0.3702], ["Cd", "8f", 0.1697, 0.3231, 0.8775], ["B", "8f", 0.0091, 0.3224, 0.4111], ["B", "8f", 0.2342, 0.442, 0.3726], ["B", "8f", 0.2354, 0.2374, 0.6592], ["O", "8f", 0.0774, 0.4198, 0.4099], ["O", "8f", 0.1068, 0.2451, 0.3781], ["O", "8f", 0.1425, 0.3136, 0.6877], ["O", "8f", 0.1469, 0.3067, 0.0584], ["O", "8f", 0.1801, 0.1382, 0.6659], ["O", "8f", 0.1964, 0.0331, 0.1249]], "relaxed_in": "r²SCAN", "before_relaxation": {"source": "a calculated one from the Materials Project", "space_group": "C2/c", "cell": {"a": 7.475, "b": 13.49, "c": 13.105, "beta": 105.51}, "sites": [["Rb", "8f", 0.1891, 0.0072, 0.3707], ["Cd", "8f", 0.1683, 0.3215, 0.8771], ["B", "8f", 0.0103, 0.322, 0.4112], ["B", "8f", 0.232, 0.4427, 0.3731], ["B", "8f", 0.2349, 0.2353, 0.6598], ["O", "8f", 0.077, 0.4198, 0.4111], ["O", "8f", 0.1078, 0.2458, 0.3769], ["O", "8f", 0.1412, 0.311, 0.6882], ["O", "8f", 0.1447, 0.3054, 0.0579], ["O", "8f", 0.1813, 0.1361, 0.6661], ["O", "8f", 0.1995, 0.0339, 0.1249]]}}, "values": {"formation_energy_eV_per_atom": -2.342, "energy_above_hull_meV_per_atom": 11, "cohesive_energy_eV_per_atom": 5.74, "band_gap_eV": 4.33, "gap_is_direct": false, "least_direct_gap_eV": 4.38, "density_g_per_cm3": 3.61, "volume_Å3_per_atom": 13.63, "magnetic_order": "none", "dimensions_of_bonding": 3, "is_polar": false, "nearest_neighbours_Å": {"B–O": 1.32, "Cd–O": 2.17, "Rb–O": 2.89}, "neighbours": {"Rb": "10 O at 2.89 to 3.27 Å", "Cd": "5 O at 2.17 to 2.35 Å [distorted CdO₅ trigonal bipyramid]", "B1, B2 and B3": "3 O at 1.32 to 1.40 Å", "O1 and O5": "2 B at 1.40 Å (122° apart) and 2 Rb at 3.00 to 3.27 Å", "O2": "2 B at 1.39 and 1.40 Å (122° apart) and 1 Rb at 3.26 Å", "O3 and O4": "1 B at 1.33 Å, 2 Cd at 2.21 to 2.35 Å and 1 Rb at 2.90 to 2.96 Å", "O6": "1 B at 1.32 Å, 1 Cd at 2.17 Å (B–O–Cd 130°) and 3 Rb (1 at 2.89, 1 at 3.14 and 1 at 3.24 Å)"}, "shortest_distances_of_other_pairs_Å": {"Rb–B": 3.21, "Cd–Cd": 3.48, "Rb–Rb": 3.5, "Rb–Cd": 3.92}, "lowest_mixture_of_other_formulas": [{"formula": "Rb2B4O7", "space_group": "P-1", "share_of_atoms": 0.394, "formation_energy_eV_per_atom": -2.558, "structure_is_from": "the Materials Project"}, {"formula": "Cd3(BO3)2", "space_group": "Pnnm", "share_of_atoms": 0.333, "formation_energy_eV_per_atom": -1.921, "structure_is_from": "the Materials Project"}, {"formula": "RbB3O5", "space_group": "P2_12_12_1", "share_of_atoms": 0.273, "formation_energy_eV_per_atom": -2.583, "structure_is_from": "the Materials Project"}], "energy_above_that_mixture_meV_per_atom": 11}, "notes_on_the_results": {"notes": ["Through its 5 O, Cd shares edges with 2 Cd, and corners with 5 B. Through their 3 O, B1 and B3 each share corners with 2 Cd and 2 B (B–O–B 122°). Through its 3 O, B2 shares corners with 1 Cd and 2 B (B–O–B 122°). That count leaves out Rb.", "The relaxed crystal is itself among the listed phases, one from the Materials Project, and the Materials Project or the COD lists a sample in its space group.", "No moments survive from a start with parallel spins.", "The band gap is indirect, from a point near k = (0.3, 0, −0.58) to Γ. The least direct gap lies at Γ. Here k is in the reciprocal axes of the conventional cell."]}, "run_times": {"relaxation_and_ground_state": ["The learned potential PET-MAD, first guess at the structure, which DFT may not use (44 atoms): 28 s on 4 vCPUs (AMD EPYC).", "r²SCAN single point, 2 runs (44 atoms): 18 s (18 k-points, spin-polarised) and 18 s (75 k-points) on 16 vCPUs (AMD EPYC).", "r²SCAN relaxation (44 atoms, 18 k-points, 7 steps): 17 s on 16 vCPUs (AMD EPYC).", "r²SCAN single point with band energies, 2 runs (44 atoms, 18 k-points): 12 s (bands at 15 k-points) and 18 s (bands at 35 k-points) on 16 vCPUs (AMD EPYC).", "Together these used 24 vCPU-minutes."]}}